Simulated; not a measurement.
{"formula": "SrCu4Si2", "space_group": "I4/mcm", "property": "Bader charges", "method": {"name": "r²SCAN, with Bader's analysis of the density", "program": "our DFT code", "known_error": "In our tests on over 100 crystals, our DFT code's and VASP's mean charges of an element differed by 0.01 e in the median, and by about 0.3 e at most, in perchlorates, where our DFT code's match a calculation with all the electrons."}, "notes": ["A Bader charge is not an oxidation state: in a salt it's usually smaller, and in an alloy it also counts how the atoms share the space.", "Our own script averages the atoms' charges, and gives any maximum of the density on a bond between two like atoms of a non-metal or metalloid to those atoms.", "Electrons between the atoms, as in an electride, count as an atom's unless the density has a maximum there."], "structure": {"cell": {"a": 7.724, "c": 7.174}, "sites": [["Sr", "4a", 0, 0, 0.25], ["Cu", "16l", 0.1433, 0.6433, 0.164], ["Si", "8h", 0.3481, 0.8481, 0]], "relaxed_in": "r²SCAN", "starting_structure": "a calculated one from the Alexandria database"}, "values": {"mean_charges_e": {"Sr": 1.33, "Cu": -0.19, "Si": -0.29}, "mean_basin_volumes_Å3": {"Sr": 17.7, "Cu": 13.3, "Si": 18.1}}, "ground_state": {"method": "r²SCAN", "program": "our DFT code", "energy_above_hull_meV_per_atom": 48, "magnetic_order": "none"}, "run_times": {"this_property": ["Our DFT code, r²SCAN single point with Bader charges (14 atoms, 8×8×8 k-mesh): 52 s on 4 vCPUs (Intel Xeon)."]}}